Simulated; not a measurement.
{"formula": "FePtSb6", "space_group": "C2/m", "property": "barrier to an atom's migration", "of": {"atom": "Sb", "mechanism": "interstitial", "path": "the easiest"}, "method": {"name": "r²SCAN+rVV10 in a supercell, on paths from nudged elastic bands in the learned potential PET-OMat", "program": "The DFT code, with UPET 0.3.1 and ASE 3.30 for the paths", "known_error": "For insulators' own interstitials we have compared only four barriers with measurements, and plain r²SCAN was 0.2 to 0.4 eV too low for F in three fluorites, and 0.06 for Ag in AgBr; the highest of those barriers is about 1.0 eV."}, "notes": ["The barrier is the least energy, above the lowest form of one isolated interstitial, at which the hops that were found join into an endless path. The energy to make the interstitial, its binding to other defects, and zero-point motion are left out.", "The potential's own figures and the hops' lengths come from structures that the learned potential PET-OMat relaxed and DFT didn't. The potential was trained on PBE.", "The limiting hop is that of DFT's path, and needn't be the one that sets the potential's own barrier.", "Within one search, any second potential only recalculates the energies, with no atom moved, and its figures aren't given here.", "The search follows a limited number of forms and hops, and can miss a lower path.", "Fixed settings of the search for hops, unless a run says otherwise: BFGS relaxes the defect's forms to 0.015 eV/Å or for 150 steps, whichever comes first. Each hop is first relaxed halfway along, in up to 5 of the roomiest ways past the atoms in between. Only hops that may bear on a barrier, and a few more, get a band, by one of those ways. Another way gets one only if its middle lies below that band's top, so a lower way can be missed. A band starts with 5 to 9 images between its ends, and has springs of 1 eV/Å² and the improved tangent. FIRE moves it to 0.3 eV/Å or for 25 steps, and then, with its top image climbing and looser limits for the others, to 0.04 eV/Å or for 80 steps. A band that passes a resting place is split there. A top image that hasn't settled is then moved on its own, by BFGS. A hop is given up if its ends relax to other places, if over 0.12 eV/Å is left on its top image, or if an atom jumps over 2.2 Å between images. In a larger cell BFGS relaxes each form and saddle to 0.01 eV/Å or for 110 steps, with a saddle kept from moving along its unstable mode, or along its band if none is found. It counts as lost there if its fastest atom's distance to one of its 4 nearest neighbours changes by over 0.3 Å. Any band still running 120 minutes into the search is stopped, and so is any relaxation at 180 minutes.", "Fixed settings of the denser bands in PET-OMat: up to 12 hops that still have no saddle, and may decide the easiest path or the barrier that was asked for, get such bands from two starts, and keep the lower. Those have 7 to 35 images between their ends, whatever number the run has set, and springs of 5 eV/Å². FIRE moves them whole for up to 250 steps, and only then do their top images climb, by BFGS. They are given up 220 minutes into the search, and in this potential the search's other two limits on time are 180 minutes longer than usual.", "Fixed settings of DFT's correction of a hop: it takes up to 10 quasi-Newton steps, which start from the potential's force constants and move no atom over 0.2 Å. They end once the next is predicted to change the energy by under 0.02 eV, or 0.06 after the last that is allowed, and that change is added. A saddle whose first forces reach 0.15 eV/Å (rms) is also tested by a step off it, if any step is left.", "The values leave out spin–orbit coupling.", "The remaining notes are on the crystal's structure and ground state.", "Without spin–orbit coupling, a narrow gap in r²SCAN+rVV10 of a compound of Sb, Te, Hg or Tl can be too wide as well as too narrow."], "caution": "Some of these results are doubtful; see the notes after them.", "structure": {"cell": {"a": 13, "b": 9.189, "c": 9.207, "beta": 134.86}, "sites": [["Fe", "4e", 0.25, 0.25, 0], ["Pt", "4f", 0.25, 0.25, 0.5], ["Sb", "4i", 0.151, 0, 0.3014], ["Sb", "4i", 0.1745, 0, 0.0148], ["Sb", "8j", 0.0099, 0.3442, 0.8478], ["Sb", "8j", 0.155, 0.1627, 0.6651]], "relaxed_in": "r²SCAN+rVV10", "starting_structure": "a calculated one from the Alexandria database"}, "values": {"barrier_eV": 1.23, "path_crosses_the_crystal": "along [101]", "hops_calculated_in_DFT": [{"between": "form B and form C", "atoms_move_in_step": false, "atoms_move_by_Å": [3.82, 2.76, 1.66, 1.08, 1.04], "saddle_above_the_lowest_form_eV": 1.21}, {"between": "form B and form C", "atoms_move_in_step": false, "atoms_move_by_Å": [3.37, 2.76, 1.66, 1.08, 1.04], "saddle_above_the_lowest_form_eV": 1.21}, {"between": "form A and form C", "atoms_move_in_step": false, "atoms_move_by_Å": [3.46, 2.76, 1.66, 1.08, 1.04], "saddle_above_the_lowest_form_eV": 1.21}, {"between": "form A and form C", "atoms_move_in_step": false, "atoms_move_by_Å": [1.67, 1.38, 1.08, 1.04], "saddle_above_the_lowest_form_eV": 1.23}, {"between": "form B and form C", "atoms_move_by_Å": [1.38, 1.22, 1.08, 1.04], "saddle_above_the_lowest_form_eV": 1.24}, {"between": "form A and form C", "atoms_move_in_step": false, "atoms_move_by_Å": [2.37, 2.36, 1.66, 1.04], "saddle_above_the_lowest_form_eV": 1.41}, {"between": "form B and form C", "atoms_move_in_step": false, "atoms_move_by_Å": [3.14, 2.37, 1.66, 1.08], "saddle_above_the_lowest_form_eV": 1.41}, {"between": "form B and form C", "atoms_move_in_step": false, "atoms_move_by_Å": [2.37, 1.74, 1.66, 1.08], "saddle_above_the_lowest_form_eV": 1.41}, {"between": "form B and form C", "atoms_move_in_step": false, "atoms_move_by_Å": [2.37, 2.27, 1.66, 1.04], "saddle_above_the_lowest_form_eV": 1.41}], "energy_above_the_lowest_form_eV": {"form A": 0.0, "form B": 0.13}, "neighbours_of_the_atom_that_moves_farthest": {"at_the_limiting_saddle": "6 Sb at 2.83 to 3.28 Å and 2 Fe at 2.86 Å", "nearest_other_atom_there": "Pt at 3.94 Å"}, "by_the_learned_potential_alone": {"barrier_without_size_correction_eV": 0.93, "energies_along_the_limiting_hop_without_size_correction_eV": [0.0, 0.13, 0.12, 0.26, 0.66, 0.78, 0.72], "limiting_hop_bows_by_Å": 0.4}}, "ground_state": {"method": "r²SCAN+rVV10", "program": "dft", "energy_above_hull_meV_per_atom": 0, "magnetic_order": "none"}, "notes_on_the_results": {"notes": ["The supercell has 48 atoms and repeats every 9.2 Å, with the crystal's lattice held. The supercell is neutral, but its interstitial may pass charge to the crystal's bands, and a real one may be charged. PET-MAD was tried first, but didn't reach the saddle of a hop that might decide the barrier.", "As the potential relaxes it in this supercell, without DFT, the interstitial can rest in several forms. Form A is at (0.50, 0.00, 0.50), with 12 Sb at 3.22 to 3.57 Å, 4 Pt at 3.97 to 4.03 Å and 4 Fe at 4.01 Å. Form B, which is 0.01 eV higher, is at (0.45, 0.06, 0.40), with 1 Fe at 2.93 Å and 6 Sb at 2.96 to 3.42 Å. Form C, which is 0.72 eV higher, is spread out, with 4 Sb atoms off their sites in place of 3, whose sites span 3.39 Å.", "The path passes a resting place that DFT didn't calculate, and that the potential, on a structure that it alone relaxed, puts within 0.12 eV of the lowest form. If DFT had it lower than that form, the barrier would be higher by the difference.", "The barrier isn't corrected for the strain between the defect and its periodic copies, which is often worth 0.1 eV. The potential's correction, from a cell of 240 atoms (20.0 Å), wasn't applied, since the potential misses r²SCAN+rVV10's energy for a form or saddle here by over 0.2 eV. With the larger cell's energies, the potential's own barrier would go from 0.93 to 1.06 eV. No elastic band was run there, and its forms and saddles were only relaxed again, so one of them may have turned into another.", "The supercell's net moment is 1.0 μB with the interstitial at rest, and 2.0 at the saddle. Each was started from one pattern of spins, and other states of the spins or orbitals, which weren't searched, could shift the barrier.", "On the potential's interstitial and saddle, r²SCAN+rVV10 found forces of 0.09 eV/Å (rms). Relaxing them in r²SCAN+rVV10 moved atoms by up to 0.09 Å. That took 1 step for the interstitial and 3 steps for the saddle.", "Of 26 candidate hops, the potential has a finished band for 21. The search dropped 5 of the 26 beforehand, for lying over about 5 eV halfway or for sliding to another resting place. With no correction for the cell's size, it has the limiting hop's top at 0.78 eV. The lowest hops that this calculation left to the potential are one from form A to form B, of 0.86 Å, with its top at 0.06 eV; one from form B to form C, in which 5 atoms move, but not in step, by 5.93, 2.76, 1.66, 1.08 and 1.04 Å, at 1.53 eV by a path that bows 2.3 Å.", "No barrier is given for all three directions, since DFT moves the atoms at the two ends of one hop by over a third of its length in all, so one end may have slid into the other."]}, "run_times": {"this_property": ["The learned potential PET-MAD, relaxations and nudged elastic bands for an interstitial's hops, then single points of the smaller cell in PET-OMat (49 atoms, at least 25 paths, minima and saddles relaxed again with 241 atoms): 98 min on 16 vCPUs (Intel Xeon).", "The learned potential PET-OMat, relaxations and nudged elastic bands for an interstitial's hops, then single points of the smaller cell in PET-MAD (49 atoms, at least 21 paths, minima and saddles relaxed again with 241 atoms): 97 min on 16 vCPUs (Intel Xeon).", "The learned potential PET-OMat, finite-difference Hessian to precondition DFT's steps, 11 runs (49 atoms): 27 to 41 s each on 4 vCPUs (AMD EPYC), summing to 6.2 min.", "r²SCAN+rVV10 single point, 34 runs (49 atoms, 6 k-points, spin-polarised): 22 to 71 s each on 16 vCPUs, summing to 27 min.", "Together these used 60 vCPU-hours."]}}